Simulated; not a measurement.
{"formula": "Y3ReO7", "space_group": "C222_1", "property": "phonon spectrum", "method": {"name": "harmonic phonons by finite displacements in r²SCAN", "program": "The DFT code for the forces and phonopy 4.13 for the interpolation, with our own scripts for the force constants and sums", "known_error": "In our tests of r²SCAN on magnetic insulators, mostly with a U, the highest optical frequency at Γ, without any longitudinal shift, was typically 1% from the measured one and at worst 35% (17 crystals), and the entropy, which lacks the spins' part, up to 22% too low (4)."}, "notes": ["The force constants are from frozen waves at 6 distinct wavevectors, on a superlattice that is at least 12 Å across.", "The LO–TO splitting is from Born charges and ε∞ found by perturbation theory with PBEsol+U, on the crystal as relaxed in PBEsol+U, with a U of 2.5 eV on Re, so the longitudinal modes and the highest frequency are less sure than the rest.", "The optical frequencies at Γ are without the shift of the longitudinal modes.", "The sums over the modes are given whether or not the crystal survives to each temperature, and leave out anharmonicity, thermal expansion and the spins' part.", "An instability between the calculated wavevectors could be missed, as could a weak one to a uniform strain.", "The Debye temperature is that of a Debye spectrum with the same mean frequency, and can lie far from the usual one, which rests on the sound waves.", "The dispersion's lines are in the reciprocal axes of the conventional cell, and run from Γ up to the wave that doubles the primitive cell. A point with * is interpolated, which is least sure for the lowest branches, and can make a real mode imaginary. At ζ = 0 the longitudinal modes have their shift for that direction.", "Wavevectors q are in the reciprocal axes of the conventional cell. After ≡ comes the shortest equivalent one.", "The values leave out spin–orbit coupling.", "The remaining notes are on the crystal's structure and ground state.", "The magnetic orders were compared without spin–orbit coupling, which is strong on Re, and can change which is lowest.", "r²SCAN can choose the wrong magnetic order, or give one to a crystal that really has none."], "caution": "Some of these results are doubtful; see the notes after them.", "structure": {"cell": {"a": 7.478, "b": 10.467, "c": 7.395}, "sites": [["Y", "4a", 0.0379, 0, 0], ["Y", "8c", 0.2321, 0.2676, 0.7569], ["Re", "4a", 0.502, 0, 0], ["O", "4b", 0, 0.13, 0.25], ["O", "4b", 0, 0.5727, 0.25], ["O", "4b", 0, 0.8631, 0.25], ["O", "8c", 0.1748, 0.3705, 0.038], ["O", "8c", 0.2029, 0.378, 0.4762]], "relaxed_in": "r²SCAN", "starting_structure": "a calculated one from the Materials Cloud three-dimensional crystals database, as copied in the data set Massive Atomic Diversity"}, "values": {"has_imaginary_modes": null, "highest_frequency_cm-1": 812, "optical_frequencies_at_gamma_cm-1": [92, 104, 106, 115, 120, 121, 123, 130, 145, 157, 161, 170, 174, 174, 185, 185, 197, 220, 228, 234, 238, 238, 243, 272, 280, 288, 296, 298, 300, 310, 311, 311, 330, 332, 343, 348, 355, 357, 372, 381, 385, 394, 394, 418, 427, 433, 433, 451, 466, 483, 491, 514, 524, 542, 560, 568, 605, 651, 661, 705, 708, 784, 809], "highest_longitudinal_frequency_at_gamma_cm-1": 812, "frequencies_at_zone_boundary_cm-1": {"q = (1, 0, 0) ≡ (0, 1, 0)": [19, 101, 104, 113, 114, 116, 119, 123, 123, 126, 136, 137, 141, 149, 158, 161, 171, 172, 175, 201, 211, 226, 236, 237, 240, 253, 256, 276, 277, 296, 300, 304, 310, 313, 322, 330, 335, 350, 354, 360, 367, 373, 381, 390, 392, 394, 424, 428, 445, 445, 476, 486, 487, 494, 531, 559, 565, 576, 614, 638, 653, 673, 726, 738, 777, 807], "q = (1/2, 1/2, 0)": [54, 64, 74, 85, 92, 100, 105, 125, 128, 137, 141, 148, 152, 154, 163, 167, 182, 191, 202, 205, 212, 212, 224, 239, 243, 253, 260, 278, 289, 292, 297, 306, 312, 319, 321, 336, 339, 343, 357, 357, 358, 373, 378, 392, 399, 410, 424, 433, 434, 436, 446, 489, 490, 511, 523, 552, 552, 584, 609, 616, 650, 691, 702, 744, 780, 809], "q = (1/2, 1/2, 1/2)": [62, 62, 89, 89, 101, 101, 119, 119, 130, 130, 147, 147, 155, 155, 174, 174, 195, 195, 204, 204, 214, 214, 225, 225, 237, 237, 265, 265, 280, 280, 298, 298, 311, 311, 322, 322, 346, 346, 361, 361, 382, 382, 391, 391, 395, 395, 421, 421, 439, 439, 464, 464, 493, 493, 534, 534, 576, 576, 617, 617, 692, 692, 706, 706, 795, 795], "q = (0, 0, 1/2)": [75, 75, 85, 85, 98, 98, 129, 129, 135, 135, 141, 141, 153, 153, 167, 167, 180, 180, 195, 195, 205, 205, 222, 222, 256, 256, 263, 263, 286, 286, 306, 306, 317, 317, 328, 328, 343, 343, 363, 363, 372, 372, 380, 380, 404, 404, 425, 425, 440, 440, 468, 468, 489, 489, 530, 530, 566, 566, 583, 583, 689, 689, 709, 709, 795, 795], "q = (1, 0, 1/2) ≡ (0, 1, 1/2)": [82, 82, 103, 103, 109, 109, 122, 122, 130, 130, 138, 138, 154, 154, 164, 164, 174, 174, 201, 201, 212, 212, 226, 226, 256, 256, 262, 262, 282, 282, 305, 305, 308, 308, 318, 318, 338, 338, 360, 360, 368, 368, 389, 389, 407, 407, 433, 433, 437, 437, 463, 463, 496, 496, 544, 544, 572, 572, 641, 641, 685, 685, 703, 703, 794, 794]}, "dispersion_cm-1": {"(ζ, 0, 0)": {"ζ = 0": [0, 0, 0, 92, 104, 107, 115, 120, 121, 123, 130, 145, 161, 164, 170, 174, 175, 185, 197, 220, 226, 228, 234, 237, 238, 243, 272, 286, 288, 296, 298, 300, 311, 311, 311, 332, 333, 343, 348, 355, 361, 372, 381, 393, 394, 418, 425, 427, 433, 451, 466, 474, 483, 512, 524, 542, 560, 562, 568, 651, 661, 662, 708, 729, 784, 812], "ζ = 1/2*": [44, 55, 72, 82, 86, 110, 124, 124, 129, 137, 138, 149, 152, 160, 163, 168, 172, 186, 200, 203, 220, 221, 223, 245, 248, 255, 261, 266, 286, 291, 296, 304, 304, 313, 322, 338, 339, 347, 353, 356, 359, 378, 382, 393, 398, 411, 425, 431, 433, 441, 446, 480, 497, 508, 529, 543, 555, 586, 599, 641, 656, 668, 723, 726, 781, 809], "ζ = 1": [19, 101, 104, 113, 114, 116, 119, 123, 123, 126, 136, 137, 141, 149, 158, 161, 171, 172, 175, 201, 211, 226, 236, 237, 240, 253, 256, 276, 277, 296, 300, 304, 310, 313, 322, 330, 335, 350, 354, 360, 367, 373, 381, 390, 392, 394, 424, 428, 445, 445, 476, 486, 487, 494, 531, 559, 565, 576, 614, 638, 653, 673, 726, 738, 777, 807]}, "(0, ζ, 0)": {"ζ = 0": [0, 0, 0, 92, 105, 106, 115, 120, 121, 130, 136, 145, 157, 161, 170, 174, 175, 185, 185, 197, 226, 229, 234, 237, 243, 246, 272, 280, 288, 296, 299, 300, 310, 311, 330, 332, 343, 348, 355, 357, 372, 375, 385, 394, 394, 398, 418, 433, 433, 451, 466, 474, 491, 514, 524, 524, 542, 560, 600, 605, 651, 705, 708, 732, 784, 809], "ζ = 1/2*": [37, 59, 71, 100, 109, 119, 119, 123, 127, 137, 140, 144, 147, 155, 158, 160, 171, 171, 185, 191, 208, 224, 232, 241, 242, 265, 272, 275, 279, 290, 299, 304, 312, 320, 329, 331, 340, 354, 356, 358, 368, 370, 382, 387, 390, 395, 419, 431, 440, 449, 469, 477, 491, 510, 524, 552, 554, 559, 607, 616, 651, 692, 720, 733, 782, 808], "ζ = 1": [19, 101, 104, 113, 114, 116, 119, 123, 123, 126, 136, 137, 141, 149, 158, 161, 171, 172, 175, 201, 211, 226, 236, 237, 240, 253, 256, 276, 277, 296, 300, 304, 310, 313, 322, 330, 335, 350, 354, 360, 367, 373, 381, 390, 392, 394, 424, 428, 445, 445, 476, 486, 487, 494, 531, 559, 565, 576, 614, 638, 653, 673, 726, 738, 777, 807]}, "(0, 0, ζ)": {"ζ = 0": [0, 0, 0, 92, 104, 106, 115, 120, 123, 123, 132, 145, 157, 162, 170, 174, 175, 185, 185, 197, 220, 228, 234, 237, 238, 243, 280, 281, 288, 298, 300, 310, 311, 311, 326, 330, 332, 348, 353, 355, 357, 381, 385, 390, 394, 418, 427, 433, 433, 435, 453, 483, 483, 491, 514, 542, 560, 568, 569, 605, 661, 703, 705, 712, 784, 809], "ζ = 1/4*": [40, 43, 76, 90, 104, 104, 113, 123, 125, 131, 135, 143, 154, 156, 166, 176, 181, 184, 190, 201, 208, 215, 226, 234, 244, 247, 271, 281, 282, 290, 306, 308, 308, 324, 327, 328, 337, 347, 356, 357, 361, 378, 385, 386, 396, 414, 424, 429, 437, 439, 457, 479, 486, 490, 519, 539, 563, 568, 572, 598, 671, 702, 706, 710, 786, 805], "ζ = 1/2": [75, 75, 85, 85, 98, 98, 129, 129, 135, 135, 141, 141, 153, 153, 167, 167, 180, 180, 195, 195, 205, 205, 222, 222, 256, 256, 263, 263, 286, 286, 306, 306, 317, 317, 328, 328, 343, 343, 363, 363, 372, 372, 380, 380, 404, 404, 425, 425, 440, 440, 468, 468, 489, 489, 530, 530, 566, 566, 583, 583, 689, 689, 709, 709, 795, 795]}}, "density_of_states": {"bin_width_cm-1": 50, "percent_of_modes": [1, 6, 12, 11, 9, 9, 11, 11, 8, 5, 3, 4, 2, 3, 3, 2, 1]}, "mean_frequency_cm-1": 337, "mean_frequency_by_element_cm-1": {"Y": 186, "Re": 188, "O": 423}, "debye_temperature_of_the_mean_frequency_K": 647, "widest_gap_cm-1": 33, "branch_groups": [{"branches": 64, "range_cm-1": [0, 744], "kinetic_energy_percent": {"O": 63, "Y": 28}}, {"branches": 2, "range_cm-1": [777, 812], "kinetic_energy_percent": {"O": 99}}], "zero_point_energy_meV_per_atom": 62.7, "vibrational_free_energy_meV_per_atom": {"50 K": 63, "100 K": 61, "200 K": 51, "298 K": 34, "600 K": -55, "1000 K": -230}, "vibrational_entropy_J_per_K_mol_atoms": {"50 K": 1.3, "100 K": 5.0, "200 K": 13.3, "298 K": 20.4, "600 K": 35.6, "1000 K": 47.8}, "isochoric_heat_capacity_J_per_K_mol_atoms": {"50 K": 2.9, "100 K": 8.3, "200 K": 15.8, "298 K": 19.6, "600 K": 23.3, "1000 K": 24.3}, "isochoric_specific_heat_at_298_K_J_per_g_K": 0.382, "mean_on_site_force_constant_N_per_m": {"Y": 219, "Re": 577, "O": 197}, "rms_displacement_along_one_axis_at_298_K_Å": null, "rms_displacement_along_one_axis_at_0_K_Å": null, "rms_displacement_by_axis_at_298_K_Å": null}, "ground_state": {"method": "r²SCAN", "program": "dft", "energy_above_hull_meV_per_atom": 24, "magnetic_order": "antiferromagnetic"}, "notes_on_the_results": {"notes": ["The zone's boundary is listed only where a wave doubles the cell. The softest mode there has 57% of its kinetic energy on O and 42% on Y. O moves furthest.", "A mode at Γ or on the zone's boundary is too soft, beside the calculation's noise, to be sure of its frequency or that it's real, so the displacements are unsettled and may be far off, and the sums at 50 to 200 K are less sure than the rest.", "The forces are those of its calculated antiferromagnetic order at 0 K.", "The remaining notes are on the crystal's structure and ground state.", "Without a U, the gap in r²SCAN of a compound with moments on an open d shell can be several times too narrow."]}, "run_times": {"this_property": ["r²SCAN single point, 158 runs (spin-polarised): from 43 s (22 atoms, 256 k-points) to 7.9 min (44 atoms, 128 k-points) on 16 vCPUs, summing to 8.0 h.", "PBEsol+U single point, 4 runs (22 atoms, spin-polarised): from 15 s (16 k-points, light settings) to 39 s (36 k-points) on 4 vCPUs (Intel Xeon), summing to 1.7 min.", "PBEsol+U single point (22 atoms, 128 k-points, spin-polarised): 28 s on 16 vCPUs (Intel Xeon).", "PBEsol+U search for the lowest filling of the orbitals, 2 runs (22 atoms, 8 k-points, spin-polarised, light settings): 14 to 86 s each on 4 vCPUs (Intel Xeon).", "PBEsol+U relaxation (22 atoms, 60 k-points, spin-polarised, 6 steps): 21 s on 16 vCPUs (AMD EPYC).", "PBEsol+U single point with band energies, 2 runs (22 atoms, 128 k-points, spin-polarised): 35 s (bands at 10 k-points) and 87 s (bands at 144 k-points) on 16 vCPUs (Intel Xeon).", "PBEsol+U DFPT permittivity and Born charges with their ground state (22 atoms, 72 k-points, further k-points of its own for the field's response, spin-polarised): 2.1 min on 16 vCPUs (Intel Xeon).", "phonopy, phonon spectrum and thermal properties from given force constants (22 atoms): 9 s on 4 vCPUs (Intel Xeon).", "phonopy, phonon density of states from given force constants (22 atoms): 3 s on 4 vCPUs (Intel Xeon).", "phonopy, phonon dispersion from given force constants (22 atoms): 3 s on 4 vCPUs (Intel Xeon).", "Together these used 129 vCPU-hours."]}}